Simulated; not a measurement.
{"formula": "Ce2Ni3Si5", "space_group": "Ibam", "property": "orbital make-up of the electronic states", "method": {"name": "r²SCAN, with Löwdin's projections of the states", "program": "our DFT code", "known_error": "In our tests on 61 crystals, our DFT code and VASP agreed within 0.05 eV on a centre and 1 point on a share nine times in ten, but another choice of orbitals often changes a share by 10 to 60% of itself, and typically moves a centre by 0.1 eV, or by 0.3 for an early metal's d and 0.7 for a metal's p."}, "notes": ["Our DFT code projects the states on free atoms' orbitals, made orthogonal by Löwdin's method, and our own script averages over energy, so counts and shares are approximate.", "A shell's centre is the mean energy of the middle 80% of its filled states, over all its element's atoms, and its marks are the means around their 10% and 90% points. Its count includes its share of the bonds, so a formally empty shell has one too.", "Energies are from the Fermi level, and states are counted down to −12 eV, or −17 for Ce 5d and Si 3p. A shell may have gaps between its marks, so its centre is a mean and needn't be a level. Weight in a distant band can pull a mark far out, and the centre too.", "Densities of states are of both spins, and are converged to about 5%, except beside narrow peaks and in dips. Those at the Fermi level are averaged over about 0.1 eV, so beside a steep edge they take in its tail.", "The rest of the states lies in shells that aren't named, such as most elements' outer s, or in no orbital, as between the atoms. Most metals' empty p shells aren't projected on, so their neighbours' counts and shares take in part of that weight.", "The d shell of Ce is wide enough to take in part of the neighbours' states, so its weight in the filled states and at the Fermi level can be too high.", "These states are calculated without spin–orbit coupling, which would split Ce 4f.", "The remaining notes are on the crystal's structure and ground state.", "r²SCAN leaves the 4f electron of trivalent Ce at the Fermi level, which can make an insulator a metal. A partly filled 4f shell has several states in r²SCAN, and a calculation can end in one that is up to 0.1 eV per atom above the lowest.", "r²SCAN can give a metal moments that are too large, or that the real one lacks, and can choose the wrong order."], "values": {"filled_shells": {"Ce 5d": {"electrons_per_atom": 2.6, "centre_eV": -3.3, "lower_mark_eV": -8.5, "upper_mark_eV": -0.8}, "Ce 4f": {"electrons_per_atom": 1.1, "centre_eV": -0.56, "lower_mark_eV": -2.8, "upper_mark_eV": 0.0}, "Ni 3d": {"electrons_per_atom": 8.9, "centre_eV": -2.63, "lower_mark_eV": -4.1, "upper_mark_eV": -1.4}, "Si 3p": {"electrons_per_atom": 2.8, "centre_eV": -3.89, "lower_mark_eV": -7.9, "upper_mark_eV": -1.2}}, "states_at_the_fermi_level_per_eV_per_atom": 0.64, "mean_states_per_eV_per_atom_in_ranges_from_the_fermi_level": {"−1.5 to 0 eV": 0.57, "−0.3 to 0 eV": 0.63, "0 to 0.3 eV": 0.51, "0 to 1.5 eV": 1.67}, "shares_at_the_fermi_level_percent": {"Ce 4f": 63, "Ni 3d": 13, "Si 3p": 10, "Ce 5d": 9, "the rest": 5}, "states_at_the_fermi_level_per_eV_per_atom_of_its_element": {"Ce 5d": 0.28, "Ce 4f": 1.99, "Ni 3d": 0.28, "Si 3p": 0.13}}, "structure": {"cell": {"a": 9.624, "b": 11.296, "c": 5.747}, "sites": [["Ce", "8j", 0.2374, 0.3701, 0], ["Ni", "4a", 0, 0, 0.25], ["Ni", "8j", 0.1117, 0.6334, 0], ["Si", "4b", 0.5, 0, 0.25], ["Si", "8g", 0, 0.2367, 0.25], ["Si", "8j", 0.1458, 0.1091, 0]], "relaxed_in": "r²SCAN", "starting_structure": "a calculated one from the Materials Project"}, "ground_state": {"method": "r²SCAN", "program": "our DFT code", "energy_above_hull_meV_per_atom": 0, "magnetic_order": "antiferromagnetic"}, "notes_on_the_results": {"notes": ["Within 1.5 eV of the Fermi level the density of states, per eV and atom and averaged over about 0.1 eV, is highest (3.50) at +1.25 eV. It stays above half of that from +0.98 to +1.48 eV. Within 1.5 eV of the Fermi level it is lowest (0.29) at −0.55 eV."]}, "run_times": {"this_property": ["Our DFT code, r²SCAN single point with density of states (40 atoms, 96 k-points, 504-point k-mesh for the density of states, spin-polarised): 11 min on 16 vCPUs (AMD EPYC)."]}}